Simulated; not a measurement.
{"formula": "NaLi2PO4", "space_group": "Pnma", "property": "elastic stiffness", "method": {"name": "r²SCAN, from the stresses under strains of about 1% with the atoms relaxed, at 0 K", "program": "dft", "known_error": "In our tests of r²SCAN on semiconductors and insulators without moments, the bulk modulus was typically 6% from the measured one (167 crystals), and the shear modulus 4%, mostly too high (57)."}, "notes": ["The constants are the independent ones, in Voigt's notation, with x along a and y in the plane of a and b.", "The first three moduli are a polycrystal's, as Hill's means of Reuss's and Voigt's bounds, and they give the sound speeds and the Debye temperature. The hydrostatic bulk modulus is a single crystal's, in the limit of zero pressure. The minimum conductivity is Cahill's estimate of what vibrations alone would carry in the same solid fully disordered, at high temperature, and isn't the crystal's.", "An elastically stable crystal can still have unstable vibrations.", "The remaining notes are on the crystal's structure and ground state.", "The gap in r²SCAN is typically 20 to 30% too narrow, by our tests."], "values": {"bulk_modulus_GPa": 68.2, "shear_modulus_GPa": 40.3, "young_modulus_GPa": 101, "poisson_ratio": 0.25, "elastically_stable": true, "elastic_constants_GPa": {"C11": 96.9, "C12": 67.2, "C13": 19.0, "C22": 158, "C23": 52.6, "C33": 123, "C44": 58.1, "C55": 22.8, "C66": 58.7}, "density_g_per_cm3": 2.62, "hydrostatic_bulk_modulus_GPa": 63.5, "bulk_modulus_bounds_GPa": [63.5, 72.9], "shear_modulus_bounds_GPa": [36.7, 43.9], "universal_anisotropy_index": 1.1, "bulk_over_shear_modulus": 1.69, "young_moduli_along_x_y_z_GPa": [68.3, 98.7, 106], "linear_compressibilities_along_x_y_z_per_TPa": [8.74, 0.42, 6.59], "longitudinal_sound_speed_km_per_s": 6.82, "transverse_sound_speed_km_per_s": 3.92, "mean_sound_speed_km_per_s": 4.36, "debye_temperature_K": 593, "minimum_lattice_thermal_conductivity_W_per_m_K": 1.7}, "measured": ["Measured: density 2.58 g/cm³ (nalipoite, single crystal)."], "structure": {"cell": {"a": 9.944, "b": 6.867, "c": 4.899}, "sites": [["Na", "4c", 0.1122, 0.25, 0.2389], ["Li", "8d", 0.1558, 0.0004, 0.7092], ["P", "4c", 0.4027, 0.25, 0.7023], ["O", "4c", 0.0562, 0.25, 0.7428], ["O", "4c", 0.3804, 0.25, 0.3888], ["O", "8d", 0.1618, 0.5657, 0.3251]], "relaxed_in": "r²SCAN", "starting_structure": "a measured one from the Crystallography Open Database"}, "ground_state": {"method": "r²SCAN", "program": "dft", "energy_above_hull_meV_per_atom": 0, "magnetic_order": "none"}, "run_times": {"this_property": ["r²SCAN relaxation in a fixed cell for the elastic constants, 7 runs (32 atoms, 60 k-points): from 8 s (2 steps) to 20 s (5 steps) on 16 vCPUs (AMD EPYC), summing to 1.9 min."]}}